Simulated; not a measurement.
{"formula": "AgAsS3", "space_group": "Pnma", "property": "electric field gradients and quadrupole couplings", "method": {"name": "r²SCAN+rVV10", "program": "dft", "known_error": "In our tests on 74 crystals, 83 quadrupole couplings of various elements lay typically 10% from the measured ones, and within 25% four times in five, though small ones can be far off."}, "notes": ["The gradients are for atoms at rest. Vzz is the tensor's principal value of largest size. A coupling is the size of eQVzz/h, for the isotope's tabulated quadrupole moment Q (Stone, IAEA, INDC(NDS)-0833, 2021). A site's number counts its element's sites in the structure's order.", "The remaining notes are on the crystal's structure and ground state.", "r²SCAN+rVV10 puts Cu's and Ag's filled d levels too high, so such a compound's gap is typically 0.6 to 1.1 eV too narrow, and can close."], "caution": "Some of these results are doubtful; see the notes after them.", "structure": {"cell": {"a": 11.122, "b": 6.992, "c": 6.248}, "sites": [["Ag", "4a", 0, 0, 0], ["As", "4c", 0.1878, 0.25, 0.4345], ["S", "4c", 0.1427, 0.25, 0.0878], ["S", "8d", 0.0874, 0.5112, 0.5598]], "relaxed_in": "r²SCAN+rVV10", "starting_structure": "a calculated one from the Alexandria database"}, "values": {"sites": {"Ag": {"Vzz_1e21_V_per_m2": -16.6, "asymmetry": 0.74}, "As": {"Vzz_1e21_V_per_m2": -20.9, "asymmetry": 0.25, "Vzz_axis": "at 51° to its shortest bond (to S)", "isotope": "75As", "quadrupole_coupling_size_MHz": 157, "highest_NQR_line_MHz": 79.5}, "S1": {"Vzz_1e21_V_per_m2": 15.9, "asymmetry": 0.17, "isotope": "33S", "quadrupole_coupling_size_MHz": 26.6, "highest_NQR_line_MHz": 13.4}, "S2": {"Vzz_1e21_V_per_m2": -23.9, "asymmetry": 0.81, "isotope": "33S", "quadrupole_coupling_size_MHz": 40.1, "highest_NQR_line_MHz": 22.1}}}, "ground_state": {"method": "r²SCAN+rVV10", "program": "dft", "energy_above_hull_meV_per_atom": 133, "magnetic_order": "none"}, "notes_on_the_results": {"notes": ["By Löwdin's projections, As's p orbital along the axis of Vzz holds 1.20 electrons, and the two across it 0.81 each on average. These counts move charge from anions to cations, so they compare only between sites with like neighbours, and to about 0.03 electron. In our tests such counts followed large changes of a gradient, but not always those of about 10%.", "Where the asymmetry is near 1, Vzz's sign and axis say little.", "The remaining notes are on the crystal's structure and ground state.", "Another structure of this formula, one built by analogy in space group C2/m, lies 30 meV per atom below the crystal."]}, "run_times": {"this_property": ["r²SCAN+rVV10 single point with electric field gradients (20 atoms, 90 k-points): 14 s on 16 vCPUs (AMD EPYC).", "r²SCAN+rVV10 single point (20 atoms, 90 k-points): 19 s on 16 vCPUs (AMD EPYC).", "Together these used 8.8 vCPU-minutes."]}}